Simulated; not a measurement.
{"formula": "Fe6GaSi", "space_group": "P4/mmm", "property": "relaxed structure and formation energy", "method": {"name": "r²SCAN", "program": "dft", "known_error": "On magnetic metals in our tests, it missed measured formation enthalpies by 0.08 eV per atom and volumes by 2% on average. Its competing phases and elements may have used one too. Put on one zero, their energies agreed within 0.13 meV per atom in nine of ten, but about one magnetic run in fifty ended in another state."}, "notes": ["A learned potential took the relaxation's first steps, and DFT finished it. No distortion of lower symmetry was looked for, except any that an order of spins or orbitals brings, so the crystal may be unstable against one.", "The hull is built from a list of measured and predicted phases of these elements, in the same method. Most of those were relaxed by a learned potential and then loosely by DFT, which in a few left the potential's cell as it was.", "In our tests the cohesive energies of 22 transition metals missed by 0.4 eV per atom on average, and a compound carries its elements' errors in proportion.", "The states at the Fermi level are averaged over about 0.1 eV.", "A label such as Fe1 counts that element's sites, in the structure's order.", "The formation energy is relative to ferromagnetic bcc Fe, α-Ga and diamond Si.", "r²SCAN puts the magnetic metals Cr, Fe and Co too low in energy beside many of their compounds, so one that has been made can seem unstable, most of all where that element is among its competing phases. In our tests, the formation energies of CoSb, Co₂P, Zr₂Co, HfCo₂, FeGe, FeSi and Cr₃Si lay about 0.1 to 0.2 eV per atom above measured ones, but those of Pt's alloys with Cr or Fe (CrPt₃, FePt, FePt₃ and Fe₃Pt) lay about as far below.", "r²SCAN can give a metal moments that are too large, or that the real one lacks, and can choose the wrong order."], "caution": "Some of these results are doubtful; see the notes after them.", "structure": {"cell": {"a": 3.613, "c": 7.225}, "sites": [["Fe", "1a", 0, 0, 0], ["Fe", "1b", 0, 0, 0.5], ["Fe", "4i", 0, 0.5, 0.2554], ["Ga", "1c", 0.5, 0.5, 0], ["Si", "1d", 0.5, 0.5, 0.5]], "relaxed_in": "r²SCAN", "before_relaxation": {"source": "a guess, made by putting other elements into another crystal's structure, and relaxing or resizing it with learned potentials", "space_group": "P4/mmm", "cell": {"a": 3.617, "c": 7.222}, "sites": [["Fe", "1a", 0, 0, 0], ["Fe", "1b", 0, 0, 0.5], ["Fe", "4i", 0, 0.5, 0.2557], ["Ga", "1c", 0.5, 0.5, 0], ["Si", "1d", 0.5, 0.5, 0.5]]}}, "values": {"formation_energy_eV_per_atom": -0.17, "energy_above_hull_meV_per_atom": 2, "cohesive_energy_eV_per_atom": 4.61, "band_gap_eV": 0.0, "states_at_fermi_level_per_eV_per_atom": 0.42, "unenhanced_sommerfeld_coefficient_mJ_per_K2_per_mol_of_atoms": 0.98, "density_g_per_cm3": 7.62, "volume_Å3_per_atom": 11.79, "magnetic_order": "ferromagnetic", "kind_of_order_is_decided_in_this_method": true, "net_moment_μB_per_formula_unit": 14.55, "dimensions_of_bonding": 3, "is_polar": false, "nearest_neighbours_Å": {"Fe–Fe": 2.53, "Fe–Si": 2.53, "Fe–Ga": 2.55}, "neighbours": {"Fe1": "4 Ga at 2.55 Å and 8 Fe at 2.58 Å [cuboctahedron]", "Fe2": "8 Fe at 2.53 Å and 4 Si at 2.55 Å [cuboctahedron]", "Fe3": "8 Fe (2 at 2.53, 4 at 2.55 and 2 at 2.58 Å), 2 Si at 2.53 Å and 2 Ga at 2.58 Å [cuboctahedron]", "Ga": "12 Fe (4 at 2.55 and 8 at 2.58 Å) [cuboctahedron]", "Si": "12 Fe (8 at 2.53 and 4 at 2.55 Å) [cuboctahedron]"}, "shortest_distances_of_other_pairs_Å": {"Ga–Si": 3.61, "Ga–Ga": 3.61, "Si–Si": 3.61}, "lowest_mixture_of_other_formulas": [{"formula": "Fe3Ga", "space_group": "Pm-3m", "share_of_atoms": 0.5, "formation_energy_eV_per_atom": -0.126, "structure_is_from": "the Materials Project"}, {"formula": "Fe3Si", "space_group": "Pm-3n", "share_of_atoms": 0.5, "formation_energy_eV_per_atom": -0.217, "structure_is_from": "our own calculations"}], "energy_above_that_mixture_meV_per_atom": 2}, "notes_on_the_results": {"notes": ["The Fe₃Si in the mixture lies 15 meV per atom below a measured form, which is in space group Fm-3m (COD 9015475).", "Learned potentials relaxed some other structures of this formula and put them higher, and DFT didn't calculate them, so one may still be lower.", "The relaxed crystal is itself among the listed phases, one built by analogy with a form of Ni₆GaSi."]}, "run_times": {"relaxation_and_ground_state": ["The learned potential PET-OMat, first guess at the structure, which DFT may not use (8 atoms): 10 s on 4 vCPUs (AMD EPYC).", "r²SCAN single point, 15 runs: from 7 s (8 atoms, 100 k-points, spin-polarised) to 36 s (8 atoms, 968 k-points, spin-polarised) on 4 vCPUs (AMD EPYC), summing to 4.9 min.", "r²SCAN single point, 8 runs (16 atoms, spin-polarised): from 12 s (256 k-points, light settings) to 24 s (243 k-points, light settings) on 16 vCPUs (AMD EPYC), summing to 2.2 min.", "r²SCAN relaxation, 3 runs (spin-polarised): from 8 s (8 atoms, 432 k-points, 5 steps) to 30 s (16 atoms, 200 k-points, 9 steps) on 16 vCPUs (AMD EPYC), summing to 60 s.", "r²SCAN relaxation (8 atoms, 384 k-points, spin-polarised, 9 steps): 91 s on 16 vCPUs (AMD EPYC).", "r²SCAN single point with band energies (8 atoms, 968 k-points, bands at 234 k-points, spin-polarised): 14 s on 16 vCPUs (AMD EPYC).", "Together these used 1.7 vCPU-hours."]}}